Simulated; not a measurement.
{"formula": "MoO(HSO4)(SO4)", "space_group": "P2_1/c", "property": "effective masses", "method": {"name": "r²SCAN+U+rVV10 without spin–orbit coupling or phonons, as the bare bands' conductivity masses, averaged over each edge's carriers at 300 K", "program": "The DFT code and BoltzTraP2 26.3.1"}, "notes": ["The layers lie in the bc plane.", "A carrier's mass is the harmonic mean over directions.", "The distance to the next band is the least at one k-point, among the states within 0.1 eV of the edge.", "The moments are held in their order, which a real crystal may have lost at 300 K. Another order, even of nearly the same energy, can halve or double a heavy mass.", "Values are capped at 50 mₑ. A heavier mass is only rough, and the interpolation's noise can make it far too light.", "These masses can depend strongly on the U, and with the same U two codes differed by a quarter in one of our tests. Real carriers in such a crystal may hop as small polarons, which are left out.", "Coordinates of k are in the reciprocal axes of the conventional cell.", "The remaining notes are on the crystal's structure and ground state.", "r²SCAN+U+rVV10 can choose the wrong magnetic order, or give one to a crystal that really has none.", "A U can give moments to a compound with one d electron that really has none, as it does the metal SrVO₃, and VO₂, whose ions really pair."], "caution": "Some of these results are doubtful; see the notes after them.", "values": {"electron_mass_mₑ": "over 50", "electron_masses_by_direction_mₑ": {"along b": 46, "at 10° from c": "over 50", "at 10° from the normal to the bc plane": "over 50"}, "electron_mass_within_layers_mₑ": 50, "electron_density_of_states_mass_mₑ": 18, "effective_density_of_conduction_states_at_300_K_per_cm3": 1.9e+21, "conduction_bottom_at": "Γ", "distance_to_the_next_conduction_band_of_its_spin_eV": 0.0, "hole_mass_mₑ": "over 50", "hole_masses_by_direction_mₑ": {"along b": 26, "normal to the ab plane": "over 50", "along a": "over 50"}, "hole_mass_within_layers_mₑ": 45, "hole_density_of_states_mass_mₑ": 19, "effective_density_of_valence_states_at_300_K_per_cm3": 2.1e+21, "valence_top_at": "zone-boundary point k = (0.5, 0, −0.5)", "distance_to_the_next_valence_band_of_its_spin_eV": 0.0}, "structure": {"cell": {"a": 8.194, "b": 8.581, "c": 8.781, "beta": 91.48}, "sites": [["Mo", "4e", 0.253, 0.0113, 0.1735], ["H", "4e", 0.2502, 0.5114, 0.1564], ["S", "4e", 0.1688, 0.6848, 0.9925], ["S", "4e", 0.3601, 0.1721, 0.8528], ["O", "4e", 0.0092, 0.6645, 0.0487], ["O", "4e", 0.0719, 0.0906, 0.1493], ["O", "4e", 0.1831, 0.6527, 0.8267], ["O", "4e", 0.2154, 0.0996, 0.7859], ["O", "4e", 0.2353, 0.6533, 0.5068], ["O", "4e", 0.2957, 0.5818, 0.0736], ["O", "4e", 0.3497, 0.1538, 0.3387], ["O", "4e", 0.3751, 0.1458, 0.0224], ["O", "4e", 0.4899, 0.6158, 0.7155]], "relaxed_in": "r²SCAN+U+rVV10 (U = 2.7 eV on Mo)", "starting_structure": "a calculated one from the Open Quantum Materials Database"}, "ground_state": {"method": "r²SCAN+U+rVV10", "program": "dft", "energy_above_hull_meV_per_atom": 0, "magnetic_order": "antiferromagnetic", "kind_of_order_is_decided_in_this_method": false}, "notes_on_the_results": {"notes": ["Electrons, whose edge lies at Γ: 46.4 mₑ along b, 54 at 10° from c and 65 at 10° from the normal to the bc plane, with a harmonic mean of 54. Within the layers the mass runs from 46.4 mₑ along b to 54 along c, with a harmonic mean of 49.9, or 48.2 with the heavier counted as 50. Their density-of-states mass, with all bands and valleys, is 17.7 mₑ. At the edge's own wavevector, the next band of its spin lies 0.04 eV higher. Among the states within 0.1 eV of the edge, that vertical distance falls to zero.", "Holes, whose edge lies at the zone-boundary point k = (0.5, 0, −0.5): 25.5 mₑ along b, 180 normal to the ab plane and 280 along a, with a harmonic mean of 62. Within the layers the mass runs from 25.5 mₑ along b to 180 along c, with a harmonic mean of 44.6, or 33.7 with the heavier counted as 50. Their density-of-states mass, with all bands and valleys, is 19.2 mₑ. At the edge's own wavevector, the next band of its spin lies 0.02 eV lower. Among the states within 0.1 eV of the edge, that vertical distance falls to zero.", "HSE06 puts the conduction bottom at zone-boundary point k = (0, 0, 0.5), so the electrons' masses may differ from these.", "HSE06 puts the valence top at zone-boundary point k = (0, 0, 0.5), so the holes' masses may differ from these.", "The remaining notes are on the crystal's structure and ground state.", "The magnetic order is undecided, since the lowest states are too close to rank with confidence.", "The gap depends on the order: in r²SCAN+U+rVV10 and on the same k-points, another state, with a net moment of 0.5 μB per formula unit, has a gap that is 0.25 eV narrower.", "The gap in r²SCAN+U+rVV10 may be too narrow, but a U on Mo or W can also open a gap in a crystal that is really a metal."], "on_the_method": {"known_error": "We have no test on magnets or on bands as narrow as its electrons' and holes', whose masses depend strongly on the functional and the U, and whose real carriers often hop as small polarons."}}, "run_times": {"this_property": ["r²SCAN+U+rVV10 single point with band energies, 7 runs (52 atoms, 72 k-points, spin-polarised): from 67 s (bands at 1 k-point) to 5.9 min (bands at 160 k-points) on 16 vCPUs (AMD EPYC), summing to 28 min.", "BoltzTraP2, band interpolation and Boltzmann transport (52 atoms, 16 bands, 37 irreducible k-points): 4 s on 4 vCPUs (AMD EPYC).", "Together these used 7.4 vCPU-hours."]}}